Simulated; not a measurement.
{"formula": "SnSeS", "space_group": "P6_3mc", "property": "lattice thermal conductivity", "of": {"temperature_K": 300}, "method": {"name": "the phonons' Boltzmann equation with three-phonon, four-phonon and isotope scattering, and wave-like tunnelling between branches, on forces from r²SCAN+rVV10", "program": "The DFT code, phono3py 4.13 and FourPhonon 1.3, with our own scripts for the force constants", "known_error": "In our test of r²SCAN+rVV10 near 300 K on 14 crystals of layers or chains, and none of molecules, it was typically a factor of 1.4 from the measured value, and mostly too high."}, "notes": ["Se and S are ordered here on sites with like surroundings, over which a real sample may mix them at random. The conductivity is the ordered model's. Scattering by disorder is left out, so the disordered alloy's may be several times lower, above all where it mixes unlike masses.", "The conductivity is a mean over directions, for the perfect lattice as it is at 0 K, whether or not that survives to this temperature.", "The force constants were fitted to the forces in 124 randomly displaced supercells, with Born charges found by perturbation theory with r²SCAN.", "Across weak bonds the value is the least sure: in three layered crystals, other random supercells moved it by 11 to 24%, and the ratio of the best direction to the worst by up to 37%.", "The strongest bonds set the cubic forces' share, which says little of a loosely held atom.", "The carriers' medians are weighted by the heat that each mode carries, and that of the free path needn't be the product of the other two. These medians follow whichever modes still carry the heat, so more scattering can raise them.", "The carriers' speed along a direction is only its part that way, and the figures that name no direction are of the mean.", "Branches are counted from the lowest at each wavevector.", "The phonons' mesh has 1,805 wavevectors, and a listed mode's share of the heat is that of all its equivalent wavevectors together. The modes nearest Γ also stand for the longer waves that the mesh misses, so their shares, and those of the lowest frequencies, depend on the mesh.", "Tunnelling between branches is in the conductivity, and is left out of the shares of the heat and of the medians.", "The grains' walls are taken to scatter every phonon. The values by axis within one grain include tunnelling.", "Wavevectors q are in the reciprocal axes of the conventional cell.", "The values leave out spin–orbit coupling.", "The remaining notes are on the crystal's structure and ground state.", "With spin–orbit coupling a gap in r²SCAN+rVV10 is usually too narrow, so it needn't be nearer the real one than the gap without."], "caution": "Some of these results are doubtful; see the notes after them.", "structure": {"cell": {"a": 3.745, "c": 12.155}, "sites": [["Sn", "2b", "1/3", "2/3", 0], ["Se", "2a", 0, 0, 0.131], ["S", "2b", "1/3", "2/3", 0.3809]], "relaxed_in": "r²SCAN+rVV10", "starting_structure": "a calculated one from the Open Quantum Materials Database"}, "values": {"conductivity_W_per_m_K": 8.0, "conductivity_by_axis_W_per_m_K": {"a": 11, "b": 11, "c": 1.6}, "isotopically_pure_conductivity_W_per_m_K": 8.1, "conductivity_in_100_nm_grains_W_per_m_K": 4.9, "conductivity_by_axis_within_one_100_nm_grain_W_per_m_K": {"a": 7.0, "b": 7.0, "c": 0.73}, "frequency_below_which_heat_is_carried_in_100_nm_grains_cm-1": {"50%": 67, "90%": 120}, "percent_of_heat_by_the_lowest_three_branches_in_100_nm_grains": 40, "lattice_thermal_diffusivity_mm2_per_s": 5.1, "isochoric_heat_capacity_MJ_per_m3_K": 1.58, "heat_carriers": {"median_free_path_nm": 46, "median_speed_km_per_s": 2.6, "median_lifetime_ps": 14, "percent_of_heat_capacity_that_carries_half_the_heat": 2.6}, "heat_carriers_along_the_best_direction": {"median_speed_km_per_s": 2.2, "median_lifetime_ps": 12, "percent_of_heat_capacity_that_carries_half_the_heat": 1.5}, "heat_carriers_along_the_worst_direction": {"median_speed_km_per_s": 1.4, "median_lifetime_ps": 51, "percent_of_heat_capacity_that_carries_half_the_heat": 0.13}, "frequency_below_which_heat_is_carried_cm-1": {"50%": 49, "90%": 109}, "percent_of_heat_by_frequency_cm-1": {"0 to 20": 10, "20 to 40": 30, "40 to 60": 21, "60 to 80": 13, "80 to 100": 14, "100 to 120": 7, "120 to 140": 2, "over 140": 4}, "percent_of_heat_by_branch": {"1": 13, "2": 12, "3": 24, "4": 11, "5": 20, "6": 15, "7 to 18": 4}, "modes_that_carry_the_most_heat": [{"branch": 3, "at": "q = (1/19, 0, 1/5)", "equivalent_wavevectors": 12, "frequency_cm-1": 28, "speed_km_per_s": 4.5, "lifetime_ps": 75, "percent_of_heat": 5.8}, {"branch": 3, "at": "q = (1/19, 0, 0)", "equivalent_wavevectors": 6, "frequency_cm-1": 26, "speed_km_per_s": 4.8, "lifetime_ps": 110, "percent_of_heat": 5.4}, {"branch": 2, "at": "q = (1/19, 0, 0)", "equivalent_wavevectors": 6, "frequency_cm-1": 16, "speed_km_per_s": 2.9, "lifetime_ps": 140, "percent_of_heat": 2.5}, {"branch": 2, "at": "q = (1/19, 0, 1/5)", "equivalent_wavevectors": 12, "frequency_cm-1": 18, "speed_km_per_s": 2.7, "lifetime_ps": 74, "percent_of_heat": 2.1}, {"branch": 5, "at": "q = (1/19, 1/19, 1/5)", "equivalent_wavevectors": 12, "frequency_cm-1": 45, "speed_km_per_s": 4.4, "lifetime_ps": 26, "percent_of_heat": 1.5}, {"branch": 5, "at": "q = (1/19, 0, 2/5)", "equivalent_wavevectors": 12, "frequency_cm-1": 31, "speed_km_per_s": 3.6, "lifetime_ps": 35, "percent_of_heat": 1.5}, {"branch": 5, "at": "q = (2/19, 0, 1/5)", "equivalent_wavevectors": 12, "frequency_cm-1": 52, "speed_km_per_s": 4.5, "lifetime_ps": 20, "percent_of_heat": 1.2}, {"branch": 3, "at": "q = (0, 0, 1/5)", "equivalent_wavevectors": 2, "frequency_cm-1": 13, "speed_km_per_s": 2.3, "lifetime_ps": 280, "percent_of_heat": 1.2}], "heat_capacity_weighted_anharmonic_linewidth_percent_of_frequency": 2.1, "cubic_forces_at_classical_thermal_displacements_percent_of_harmonic": 16, "four_phonon_percent_of_heat_carrying_phonons_scattering": 5, "tunnelling_percent_of_conductivity": 1}, "ground_state": {"method": "r²SCAN+rVV10", "program": "dft", "energy_above_hull_meV_per_atom": 13, "magnetic_order": "none"}, "notes_on_the_results": {"notes": ["The conductivity would be 6% higher without four-phonon scattering, and 10% lower in the relaxation-time approximation.", "Our own correction for the longest sound waves, which phono3py's mesh samples poorly, gives 8% of the conductivity.", "By the fitted force constants, the lowest optical mode at Γ is 25 cm⁻¹, moving the atoms mostly perpendicular to c, with 54% of its kinetic energy on Sn, 34% on Se and 12% on S; and the lowest mode of the waves that double the cell, at A, is 18 cm⁻¹, moving the atoms mostly perpendicular to c, with 53% of its kinetic energy on Sn, 34% on Se and 13% on S. Under 40 cm⁻¹ the fit can be off by tens of cm⁻¹, and can hide a weak instability. A mode can be low because its atoms are heavy, so these shares needn't show which atom is held most loosely.", "A separate calculation of its harmonic spectrum, by frozen waves, found no imaginary mode at its own wavevectors.", "The remaining notes are on the crystal's structure and ground state.", "The crystal's relaxation began in space group Cmc2_1 with 6 atoms in the primitive cell, and ended within 0.03 Å of the higher symmetry of space group P6_3mc.", "Another structure of this formula, one from OQMD in space group Pmn2_1, lies 8 meV per atom below the crystal.", "At its size, the gap in r²SCAN+rVV10 is typically 20 to 40% too narrow, by our tests, and can be under half the real one."]}, "run_times": {"this_property": ["Drawing of randomly displaced supercells: 1 s on 4 vCPUs (AMD EPYC).", "r²SCAN+rVV10 single point, 98 runs: from 6 s (24 atoms, 20 k-points) to 82 s (30 atoms, 12 k-points) on 16 vCPUs, summing to 17 min.", "r²SCAN+rVV10 single point, 30 runs (18 atoms): from 8 s (18 k-points) to 13 s (20 k-points) on 4 vCPUs (AMD EPYC), summing to 5.3 min.", "r²SCAN DFPT permittivity and Born charges with their ground state (6 atoms, 243 k-points, further k-points of its own for the field's response): 33 s on 16 vCPUs (Intel Xeon).", "phono3py and FourPhonon, phonon Boltzmann transport with three-phonon scattering and randomly sampled four-phonon processes, after a fit of force constants to given forces (6 atoms, 1,805 three-phonon q-points): 2.6 min on 16 vCPUs (Intel Xeon).", "Together these used 5.7 vCPU-hours."]}}